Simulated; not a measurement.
{"formula": "Ag3VO4", "space_group": "C2/c", "property": "Bader charges", "method": {"name": "r²SCAN, with Bader's analysis of the density", "program": "our DFT code", "known_error": "In our tests on over 100 crystals, our DFT code's and VASP's mean charges of an element differed by 0.01 e in the median, and by about 0.3 e at most, in perchlorates, where our DFT code's match a calculation with all the electrons."}, "notes": ["A Bader charge is not an oxidation state: in a salt it's usually smaller, and in an alloy it also counts how the atoms share the space.", "Our own script averages the atoms' charges, and gives any maximum of the density on a bond between two like atoms of a non-metal or metalloid to those atoms.", "The remaining notes are on the crystal's structure and ground state.", "r²SCAN puts Cu's and Ag's filled d levels too high, so such a compound's gap is typically 0.8 to 1.5 eV too narrow, and can close."], "structure": {"cell": {"a": 10.086, "b": 4.984, "c": 10.205, "beta": 115.68}, "sites": [["Ag", "4a", 0, 0, 0], ["Ag", "8f", 0.2377, 0.4527, 0.0944], ["V", "4e", 0, 0.5347, 0.25], ["O", "8f", 0.0928, 0.3318, 0.3981], ["O", "8f", 0.1209, 0.2665, 0.7132]], "relaxed_in": "r²SCAN", "starting_structure": "a measured one from the Crystallography Open Database"}, "values": {"mean_charges_e": {"Ag": 0.66, "V": 2.21, "O": -1.05}, "mean_basin_volumes_Å3": {"Ag": 18.3, "V": 7.4, "O": 13.3}}, "ground_state": {"method": "r²SCAN", "program": "our DFT code", "energy_above_hull_meV_per_atom": 0, "magnetic_order": "none"}, "run_times": {"this_property": ["Our DFT code, r²SCAN single point with Bader charges (16 atoms, 192 k-points): 9 s on 16 vCPUs (AMD EPYC)."]}}